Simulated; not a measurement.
{"formula": "Y2PtZn5", "space_group": "Cmcm", "property": "relaxed structure and formation energy", "method": {"name": "r²SCAN", "program": "dft", "known_error": "On alloys and other crystals with few anions or none in our tests, it missed measured formation enthalpies by 0.05 eV per atom and volumes by 1.5% on average. Its competing phases and elements may have used any of our builds. Put on one zero, their energies agreed within 0.13 meV per atom in nine of ten, but about one magnetic run in fifty ended in another state."}, "notes": ["A learned potential took the relaxation's first steps, and DFT finished it. No distortion of lower symmetry was looked for, except any that an order of spins or orbitals brings, so the crystal may be unstable against one.", "The values with spin–orbit coupling rest on a further run, with no atom moved. All the others leave it out.", "The hull is built from a list of measured and predicted phases of these elements, in the same method. Most of those were relaxed by a learned potential and then loosely by DFT, which in a few left the potential's cell as it was.", "In our tests the cohesive energies of 22 transition metals missed by 0.4 eV per atom on average, and a compound carries its elements' errors in proportion.", "The states at the Fermi level are averaged over about 0.1 eV.", "A label such as Y1 counts that element's sites, in the structure's order.", "The formation energy is relative to hcp Y (ferromagnetic in r²SCAN, unlike the real metal; the moments lower that metal by about 40 meV per Y atom), fcc Pt and hcp Zn.", "Our list of phases has no other structure of this formula, so none was compared."], "values": {"formation_energy_eV_per_atom": -0.579, "energy_above_hull_meV_per_atom": 42, "cohesive_energy_eV_per_atom": 3.24, "band_gap_eV": 0.0, "states_at_fermi_level_per_eV_per_atom": 0.39, "unenhanced_sommerfeld_coefficient_mJ_per_K2_per_mol_of_atoms": 0.93, "density_g_per_cm3": 7.9, "volume_Å3_per_atom": 18.39, "magnetic_order": "none", "formation_energy_with_spin_orbit_eV_per_atom": -0.573, "band_gap_with_spin_orbit_eV": 0.0, "states_at_fermi_level_with_spin_orbit_per_eV_per_atom": 0.41, "dimensions_of_bonding": 3, "is_polar": false, "nearest_neighbours_Å": {"Zn–Zn": 2.46, "Pt–Zn": 2.52, "Y–Zn": 2.97, "Y–Pt": 3.01}, "neighbours": {"Y1": "4 Pt at 3.14 Å and 10 Zn (4 at 3.17, 2 at 3.22 and 4 at 3.48 Å)", "Y2": "11 Zn at 2.97 to 3.30 Å and 2 Pt at 3.01 Å", "Pt": "3 Zn (1 at 2.52 and 2 at 2.58 Å) and 6 Y (2 at 3.01 and 4 at 3.14 Å)", "Zn1": "6 Zn (2 at 2.50 and 4 at 2.78 Å), 1 Pt at 2.52 Å and 5 Y (1 at 3.30 and 4 at 3.48 Å) [distorted cuboctahedron]", "Zn2": "6 Zn at 2.46 to 2.78 Å and 4 Y (2 at 3.09, 1 at 3.19 and 1 at 3.22 Å)", "Zn3": "4 Zn (2 at 2.46, 1 at 2.50 and 1 at 2.66 Å), 1 Pt at 2.58 Å and 4 Y (2 at 2.97 and 2 at 3.17 Å)"}, "shortest_distances_of_other_pairs_Å": {"Y–Y": 3.74}, "lowest_mixture_of_other_formulas": [{"formula": "Y3Zn11", "space_group": "Immm", "share_of_atoms": 0.438, "formation_energy_eV_per_atom": -0.381, "structure_is_from": "the Materials Project"}, {"formula": "YPtZn", "space_group": "Pnma", "share_of_atoms": 0.375, "formation_energy_eV_per_atom": -1.04, "structure_is_by_analogy": true}, {"formula": "YZn5", "space_group": "P6/mmm", "share_of_atoms": 0.188, "formation_energy_eV_per_atom": -0.345, "structure_is_from": "the Materials Project"}], "energy_above_that_mixture_meV_per_atom": 42}, "structure": {"cell": {"a": 4.132, "b": 16.015, "c": 8.893}, "sites": [["Y", "4a", 0, 0, 0], ["Y", "4c", 0, 0.188, 0.25], ["Pt", "4c", 0, 0.5514, 0.25], ["Zn", "4c", 0, 0.3939, 0.25], ["Zn", "8f", 0, 0.1918, 0.6089], ["Zn", "8f", 0, 0.3505, 0.5199]], "relaxed_in": "r²SCAN", "before_relaxation": {"source": "a calculated one from the Alexandria database", "space_group": "Cmcm", "cell": {"a": 4.051, "b": 16.453, "c": 9.11}, "sites": [["Y", "4a", 0, 0, 0], ["Y", "4c", 0, 0.1845, 0.25], ["Pt", "4c", 0, 0.5494, 0.25], ["Zn", "4c", 0, 0.3938, 0.25], ["Zn", "8f", 0, 0.1965, 0.6086], ["Zn", "8f", 0, 0.3554, 0.521]]}}, "notes_on_the_results": {"notes": ["No lower state came from starting with parallel or opposed spins."]}, "run_times": {"relaxation_and_ground_state": ["The learned potential PET-MAD, first guess at the structure, which DFT may not use (16 atoms): 14 s on 4 vCPUs (AMD EPYC).", "r²SCAN single point, 3 runs (16 atoms): from 13 s (144 k-points, light settings) to 24 s (108 k-points, light settings) on 4 vCPUs, summing to 53 s.", "r²SCAN single point, 9 runs: from 9 s (16 atoms, 108 k-points, spin-polarised, light settings) to 30 s (32 atoms, 72 k-points, spin-polarised, light settings) on 16 vCPUs (AMD EPYC), summing to 2.6 min.", "r²SCAN relaxation (16 atoms, 144 k-points, 5 steps): 18 s on 16 vCPUs (AMD EPYC).", "r²SCAN single point with band energies (16 atoms, 160 k-points, bands at 175 k-points): 16 s on 16 vCPUs (AMD EPYC).", "r²SCAN single point with density of states (16 atoms, 80 k-points, 640-point k-mesh for the density of states): 19 s on 16 vCPUs (AMD EPYC).", "r²SCAN+SOC single point with density of states (16 atoms, 80 k-points, 640-point k-mesh for the density of states): 52 s on 16 vCPUs (AMD EPYC).", "Together these used 74 vCPU-minutes."]}}